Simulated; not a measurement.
{"material": "amorphous SiO₂/largely crystalline HfO₂ with an oxide layer of 50% In and 50% Nd", "family": "dipole layers between amorphous silica and largely crystalline hafnia", "design": {"dopant": "Nd", "codopant": "In", "share": 50}, "added_cations_1e14_per_cm2": {"In": 3.63, "Nd": 3.63}, "method": "Learned potentials made this structure. NEP89 quenched the two films, and PET-MAD relaxed them, and then, with every mass set to 25 u, melted the middle of the stack at 5000 K, held it at 3200 K for 4.5 ps, cooled it to 1400 K in 9 ps and then to 100 K, and relaxed it. r²SCAN in our DFT code at 500 eV (PAW, Γ point, dipole correction) then relaxed it for up to 12 steps, towards 0.12 eV/Å. Atoms tagged 0 stayed where the potentials put them, and those tagged 2 moved as one body. The undoped stacks' and crystalline oxides' values were calculated beforehand in our DFT code, with the same PAW files. A threshold shift is the vacuum step of a blank, which is the same stack with a layer of HfO₂, less this stack's. The learned potential is poor for open 4f shells, so it melted La in place of Nd, and only the DFT relaxation tells the two apart. There Nd is trivalent, with its 4f electrons held in the core, so their levels are left out of the gap.", "check_against_measurements": "This method missed its check: for six elements, differences between mean shifts were 0.32 V off, where 0.25 was allowed and predicting no change gives 0.44. That supports a large change's direction, and not its size. The other quantities are unchecked. No measured shift was compared for In. No measured shift was compared for Nd.", "limits": "There is no silicon channel, gate metal or fixed charge, and the layer was put at the interface by hand. The potentials have no explicit long-range electrostatics. PET-MAD's energies favour large dipoles more than r²SCAN's do, so it probably exaggerates differences between layers. The slab's free faces can set its gap. The melt's height is fixed by an assumed volume for each oxide, which the added thickness mostly repeats.", "note": "This is one small glass. Its step scatters from glass to glass by 0.6 to 1.2 V, depending on the layer, so only the mean of many is a prediction. A state's shares are as our DFT code divides it among the atoms, and another division would give other shares.", "caution": "Some of these results are doubtful; see the notes after them.", "zero_of_the_shifts": "The blank only adds HfO₂ to HfO₂, which should shift nothing, yet its vacuum step lies 0.26 ± 0.05 V from that of the stack with no layer, for an unknown cause. So the zero of these shifts is unsure by about that much, and those from the blank were mostly more negative than the measured ones.", "threshold_shift_of_all_cells_V": {"mean": -0.443, "standard_error": 0.072, "cells": 127, "mean_from_the_stack_with_no_layer": -0.181}, "r2SCAN": {"vacuum_step_hafnia_less_silica_eV": -1.158, "slab_gap_eV": 3.438, "highest_filled_state_shares": {"O": 0.95, "Si": 0.0, "Hf": 0.03, "In": 0.0, "Nd": 0.01}, "lowest_empty_state_shares": {"O": 0.58, "Si": 0.02, "Hf": 0.04, "In": 0.33, "Nd": 0.03}, "threshold_shift_V": -0.502, "largest_force_left_eV_per_angstrom": 0.22, "dopants": {"In": {"effective_coordination_number": 4.65, "oxygen_bond_angstrom": 2.117, "share_of_its_oxygens_on_Si": 0.24, "share_of_its_oxygens_on_Hf": 0.71}, "Nd": {"effective_coordination_number": 4.93, "oxygen_bond_angstrom": 2.378, "share_of_its_oxygens_on_Si": 0.28, "share_of_its_oxygens_on_Hf": 0.67}}, "Si_O_Si_bridges": 43, "oxygens_on_one_Si": 10, "O_O_bonds": 0}, "structure_from_the_learned_potentials": {"cell_angstrom": [10.5, 10.5, 29.0], "elements": "O O O O O O Si O O O O Si O Si O O O O O O Si Si O O O Si O O Si Si O O Si O O O Si Si O O O Si O Si O Si O O O O O Si Si Si O O Si Si O Si O Si O Si O O O Si O O O Si O Hf Hf O O Hf O Hf Hf O O Hf O O Hf O O O O O Hf Hf Hf O O O O O O Hf O Hf O O O Hf O Hf O Hf Hf Hf O O Hf O O O O O O Hf O O O O O O O O Hf O O O Hf Hf O O Hf Hf O O In O O O O O Nd Nd O In O O In O O O In Nd Nd O", "tags": "01110010100100101010101110010100001011001011010001100111001001001101110112221122112222222111111122212222122211122111112121111222112112212122211111111111111111111111", "positions_angstrom": [[5.513, 0.102, 5.496], [9.74, 0.748, 9.92], [8.075, 7.058, 12.038], [6.162, 6.949, 10.312], [1.048, 9.253, 6.26], [4.401, 6.578, 8.384], [4.282, 3.611, 9.605], [0.268, 1.223, 5.455], [6.107, 5.354, 12.478], [9.171, 1.807, 7.441], [7.974, 6.078, 5.327], [4.192, 0.915, 13.49], [6.774, 4.021, 6.305], [9.333, 6.546, 8.069], [9.329, 1.969, 17.066], [2.059, 8.61, 8.574], [9.371, 2.177, 12.166], [5.366, 3.629, 8.387], [9.359, 6.511, 9.714], [2.837, 3.448, 8.947], [5.157, 7.685, 9.314], [8.251, 4.642, 6.106], [3.958, 4.84, 10.718], [8.596, 4.53, 11.368], [4.68, 2.362, 10.523], [6.03, 10.327, 8.51], [4.247, 4.987, 6.342], [8.664, 9.926, 12.016], [10.263, 1.562, 8.594], [2.594, 8.488, 10.084], [8.074, 7.434, 7.514], [4.642, 2.486, 6.088], [9.298, 1.867, 5.821], [9.106, 3.44, 5.384], [2.476, 5.286, 12.786], [2.879, 0.58, 5.995], [5.86, 1.434, 11.093], [2.496, 5.553, 11.171], [4.71, 0.629, 7.97], [7.489, 8.835, 5.4], [6.925, 2.474, 11.697], [4.408, 0.924, 6.38], [2.419, 7.095, 10.846], [1.555, 9.771, 12.576], [7.22, 0.104, 7.457], [8.167, 3.299, 12.359], [5.75, 8.758, 8.273], [9.016, 5.047, 7.495], [2.831, 7.26, 6.439], [1.76, 2.593, 11.283], [1.875, 9.552, 11.015], [1.318, 0.357, 6.376], [1.547, 7.996, 7.166], [1.513, 3.388, 9.924], [4.265, 5.178, 15.126], [1.288, 4.947, 10.313], [7.268, 7.373, 6.081], [4.265, 6.544, 6.762], [6.414, 0.4, 9.972], [5.257, 3.793, 6.774], [1.049, 0.831, 7.912], [6.425, 6.824, 11.924], [5.643, 7.14, 6.12], [7.098, 10.354, 5.845], [5.22, 0.56, 12.291], [4.184, 8.689, 10.136], [0.276, 7.023, 7.449], [9.57, 0.658, 11.542], [5.626, 7.975, 12.709], [0.214, 3.016, 9.08], [8.124, 0.929, 5.183], [9.199, 6.035, 11.285], [5.619, 4.881, 20.022], [0.44, 1.958, 23.386], [0.441, 7.213, 23.384], [5.694, 3.112, 23.808], [3.83, 2.499, 13.596], [3.797, 5.91, 19.653], [9.195, 8.363, 23.809], [9.192, 9.798, 22.28], [10.044, 0.2, 16.493], [0.211, 9.076, 17.495], [2.186, 8.361, 23.811], [7.44, 7.215, 23.389], [7.44, 0.709, 21.8], [3.94, 0.709, 21.798], [2.191, 4.548, 22.288], [5.691, 8.363, 23.817], [9.191, 5.921, 23.758], [3.65, 5.419, 17.697], [2.122, 9.608, 20.164], [4.309, 7.683, 18.953], [2.584, 0.945, 17.044], [0.824, 6.429, 14.126], [7.613, 9.774, 19.282], [7.356, 8.406, 14.775], [7.444, 3.435, 21.993], [3.941, 5.96, 21.803], [0.444, 5.952, 21.805], [6.472, 3.231, 17.471], [0.442, 3.426, 21.995], [3.94, 7.211, 23.389], [5.688, 0.671, 23.754], [2.19, 9.796, 22.279], [0.289, 4.336, 17.973], [0.441, 8.676, 21.986], [2.194, 5.919, 23.759], [5.692, 4.552, 22.283], [3.109, 9.382, 17.375], [3.897, 9.623, 19.302], [0.572, 4.425, 14.842], [5.69, 9.8, 22.285], [9.195, 4.55, 22.287], [7.501, 7.76, 16.79], [1.779, 6.978, 19.167], [2.247, 4.626, 20.187], [3.463, 7.458, 16.714], [8.105, 9.653, 17.334], [2.189, 3.108, 23.816], [0.439, 0.438, 12.439], [3.941, 3.434, 21.998], [9.144, 4.457, 20.141], [3.546, 8.037, 14.83], [0.486, 8.604, 19.322], [8.069, 3.622, 13.923], [9.19, 0.668, 23.753], [3.942, 8.683, 22.0], [0.44, 0.702, 21.801], [1.078, 1.036, 18.239], [9.367, 10.193, 14.755], [7.44, 5.962, 21.805], [7.739, 1.302, 19.159], [9.017, 8.671, 13.645], [9.191, 3.111, 23.813], [5.689, 5.921, 23.757], [3.078, 2.873, 16.632], [7.441, 1.965, 23.382], [0.438, 5.492, 19.604], [7.44, 8.683, 21.998], [2.19, 0.666, 23.751], [3.94, 1.961, 23.384], [5.325, 8.743, 14.509], [5.736, 10.003, 20.117], [9.419, 9.812, 20.114], [4.899, 4.005, 16.585], [9.623, 7.067, 14.822], [5.534, 7.828, 16.418], [9.67, 7.058, 19.508], [1.24, 0.934, 15.536], [4.825, 0.197, 14.795], [5.799, 2.274, 19.495], [8.717, 3.963, 16.131], [7.078, 7.848, 18.848], [1.835, 4.546, 16.596], [2.771, 0.128, 13.232], [10.446, 6.202, 12.279], [7.643, 5.963, 19.535], [7.896, 5.86, 17.317], [1.767, 6.556, 16.008], [4.118, 0.997, 18.507], [4.442, 4.526, 13.217], [1.239, 2.504, 13.466], [9.922, 2.069, 19.413], [0.882, 8.531, 13.365]]}, "structure_after_r2SCAN": {"cell_angstrom": [10.5, 10.5, 29.0], "elements": "O O O O O O Si O O O O Si O Si O O O O O O Si Si O O O Si O O Si Si O O Si O O O Si Si O O O Si O Si O Si O O O O O Si Si Si O O Si Si O Si O Si O Si O O O Si O O O Si O Hf Hf O O Hf O Hf Hf O O Hf O O Hf O O O O O Hf Hf Hf O O O O O O Hf O Hf O O O Hf O Hf O Hf Hf Hf O O Hf O O O O O O Hf O O O O O O O O Hf O O O Hf Hf O O Hf Hf O O In O O O O O Nd Nd O In O O In O O O In Nd Nd O", "tags": "01110010100100101010101110010100001011001011010001100111001001001101110112221122112222222111111122212222122211122111112121111222112112212122211111111111111111111111", "positions_angstrom": [[5.513, 0.102, 5.496], [9.772, 0.789, 9.918], [8.112, 7.162, 11.992], [6.163, 6.979, 10.3], [1.048, 9.253, 6.26], [4.401, 6.578, 8.384], [4.283, 3.582, 9.604], [0.268, 1.223, 5.455], [6.177, 5.415, 12.439], [9.171, 1.807, 7.441], [7.974, 6.078, 5.327], [4.224, 0.996, 13.432], [6.774, 4.021, 6.305], [9.333, 6.546, 8.069], [9.979, 2.202, 16.731], [2.059, 8.61, 8.574], [9.5, 2.286, 12.166], [5.366, 3.629, 8.387], [9.386, 6.58, 9.698], [2.837, 3.448, 8.947], [5.145, 7.699, 9.312], [8.251, 4.642, 6.106], [3.942, 4.826, 10.72], [8.709, 4.626, 11.351], [4.73, 2.372, 10.568], [6.03, 10.327, 8.51], [4.247, 4.987, 6.342], [8.732, 10.067, 11.928], [10.263, 1.562, 8.594], [2.594, 8.496, 10.066], [8.074, 7.434, 7.514], [4.642, 2.486, 6.088], [9.298, 1.867, 5.821], [9.106, 3.44, 5.384], [2.435, 5.296, 12.744], [2.879, 0.58, 5.995], [5.971, 1.477, 11.092], [2.454, 5.568, 11.143], [4.71, 0.629, 7.97], [7.489, 8.835, 5.4], [7.085, 2.554, 11.507], [4.408, 0.924, 6.38], [2.458, 7.107, 10.835], [1.662, 9.826, 12.49], [7.22, 0.104, 7.457], [8.253, 3.379, 12.289], [5.75, 8.758, 8.273], [9.016, 5.047, 7.495], [2.831, 7.26, 6.439], [1.789, 2.624, 11.21], [1.77, 9.541, 10.912], [1.318, 0.357, 6.376], [1.547, 7.996, 7.166], [1.493, 3.42, 9.878], [4.226, 5.023, 14.896], [1.261, 4.983, 10.257], [7.268, 7.373, 6.081], [4.265, 6.544, 6.762], [6.411, 0.388, 9.98], [5.257, 3.793, 6.774], [1.049, 0.831, 7.912], [6.476, 6.894, 11.903], [5.643, 7.14, 6.12], [7.098, 10.354, 5.845], [5.49, 0.705, 12.442], [4.181, 8.718, 10.134], [0.276, 7.023, 7.449], [9.696, 0.775, 11.535], [5.7, 8.045, 12.697], [0.206, 3.038, 9.029], [8.124, 0.929, 5.183], [9.244, 6.151, 11.272], [6.423, 4.945, 19.704], [1.222, 2.22, 23.042], [1.223, 7.475, 23.04], [6.475, 3.373, 23.463], [3.762, 2.54, 13.411], [4.709, 5.983, 19.342], [9.976, 8.624, 23.464], [9.973, 10.06, 21.936], [10.536, 0.344, 16.169], [0.761, 9.107, 16.883], [2.967, 8.622, 23.466], [8.222, 7.476, 23.045], [8.222, 0.971, 21.455], [4.722, 0.97, 21.453], [2.972, 4.809, 21.943], [6.473, 8.624, 23.472], [9.973, 6.182, 23.413], [4.343, 5.544, 17.423], [2.856, 9.791, 19.851], [4.999, 7.818, 18.801], [3.187, 0.935, 16.672], [0.867, 6.557, 14.137], [8.349, 10.007, 18.955], [7.558, 8.835, 14.587], [8.226, 3.697, 21.648], [4.722, 6.222, 21.458], [1.226, 6.213, 21.46], [6.922, 3.289, 17.077], [1.224, 3.688, 21.651], [4.722, 7.473, 23.044], [6.47, 0.933, 23.41], [2.971, 10.058, 21.935], [1.032, 4.386, 17.842], [1.222, 8.937, 21.642], [2.975, 6.18, 23.414], [6.474, 4.813, 21.939], [3.64, 9.456, 17.242], [4.626, 9.77, 19.038], [0.619, 4.515, 14.723], [6.472, 10.061, 21.941], [9.976, 4.811, 21.942], [7.995, 7.897, 16.461], [2.42, 7.256, 18.417], [3.018, 4.983, 19.87], [3.767, 7.484, 16.648], [8.668, 9.839, 16.993], [2.97, 3.37, 23.471], [0.59, 0.543, 12.385], [4.723, 3.696, 21.654], [9.923, 4.748, 19.82], [3.772, 8.168, 14.796], [1.238, 8.976, 18.743], [8.066, 3.679, 13.843], [9.971, 0.93, 23.408], [4.723, 8.944, 21.655], [1.222, 0.963, 21.457], [1.595, 0.862, 17.906], [9.699, 10.433, 14.478], [8.221, 6.223, 21.46], [8.451, 1.547, 18.821], [9.192, 8.868, 13.491], [9.973, 3.372, 23.468], [6.471, 6.182, 23.413], [3.524, 2.91, 16.544], [8.223, 2.227, 23.038], [1.212, 5.812, 19.247], [8.222, 8.944, 21.654], [2.971, 0.928, 23.407], [4.721, 2.223, 23.039], [5.491, 8.931, 14.448], [6.483, 10.288, 19.78], [10.18, 10.075, 19.713], [5.299, 4.024, 16.259], [9.649, 7.278, 14.884], [5.925, 7.851, 16.17], [10.447, 7.388, 19.17], [1.737, 1.087, 15.197], [4.706, 0.415, 14.883], [6.442, 2.358, 19.154], [8.945, 4.04, 15.922], [7.755, 8.072, 18.534], [2.298, 4.543, 16.213], [3.043, 0.0, 12.954], [10.473, 6.397, 12.268], [8.464, 6.236, 19.23], [8.373, 5.988, 17.071], [2.063, 6.565, 15.788], [4.767, 1.102, 18.128], [4.464, 4.511, 12.964], [1.285, 2.638, 13.378], [10.65, 2.331, 18.987], [1.013, 8.612, 13.337]]}, "notes_on_the_results": {"known_limit": "Where our DFT code holds a lanthanide's 4f shell in the core, it uses pslibrary's PAW files with an added f projector. That projector was set by agreement with VASP, so a repeat in VASP isn't wholly independent. "}, "run_times": ["melt and quench of 2 cells with the learned potential PET-MAD, 64 runs (164 atoms): 2,757 to 4,960 s each on 4 vCPUs (AMD EPYC, Intel Xeon).", "r²SCAN relaxation in our DFT code, 127 runs (164 atoms): 118 to 1,465 s each on 16 vCPUs (AMD EPYC, Intel Xeon).", "HSE06 single point in our DFT code, 4 runs (164 atoms): 840 to 1,235 s each on 16 vCPUs (Intel Xeon)."]}